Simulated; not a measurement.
{"formula": "NiPtHfO6", "space_group": "P4_2nm", "property": "effective masses", "method": {"name": "r²SCAN+U without spin–orbit coupling or phonons, as the bare bands' conductivity masses, averaged over each edge's carriers at 300 K", "program": "The DFT code and BoltzTraP2 26.3.1"}, "notes": ["A carrier's mass is the harmonic mean over directions.", "The distance to the next band is the least at one k-point, among the states within 0.1 eV of the edge.", "The moments are held in their order, which a real crystal may have lost at 300 K. Another order, even of nearly the same energy, can halve or double a heavy mass.", "Values are capped at 50 mₑ. A heavier mass is only rough, and the interpolation's noise can make it far too light.", "These masses can depend strongly on the U, and with the same U two codes differed by a quarter in one of our tests. Real carriers in such a crystal may hop as small polarons, which are left out.", "The remaining notes are on the crystal's structure and ground state.", "With spin–orbit coupling a gap in r²SCAN+U is usually too narrow, so it needn't be nearer the real one than the gap without.", "The magnetic orders were compared without spin–orbit coupling, which is strong on Pt, and can change which is lowest.", "r²SCAN+U can choose the wrong magnetic order, or give one to a crystal that really has none."], "caution": "Some of these results are doubtful; see the notes after them.", "structure": {"cell": {"a": 4.652, "c": 9.34}, "sites": [["Ni", "2a", 0, 0, 0], ["Pt", "2a", 0, 0, 0.3356], ["Hf", "2a", 0, 0, 0.6661], ["O", "4c", 0.1886, 0.1886, 0.1727], ["O", "4c", 0.1979, 0.1979, 0.4954], ["O", "4c", 0.2088, 0.2088, 0.8342]], "relaxed_in": "r²SCAN+U (U = 2.4 eV on Ni)", "starting_structure": "a calculated one from the Alexandria database"}, "values": {"electron_mass_mₑ": 5.5, "electron_masses_by_direction_mₑ": {"in the ab plane": 3.8, "along c": "over 50"}, "electron_density_of_states_mass_mₑ": 12, "effective_density_of_conduction_states_at_300_K_per_cm3": 1.1e+21, "distance_to_the_next_conduction_band_of_its_spin_eV": 0.0, "hole_mass_mₑ": 2.3, "hole_masses_by_direction_mₑ": {"in the ab plane": 4.4, "along c": 1.2}, "hole_density_of_states_mass_mₑ": 5.9, "effective_density_of_valence_states_at_300_K_per_cm3": 3.6e+20, "distance_to_the_next_valence_band_of_its_spin_eV": 0.03}, "ground_state": {"method": "r²SCAN+U", "program": "dft", "energy_above_hull_meV_per_atom": 128, "magnetic_order": "antiferromagnetic"}, "notes_on_the_results": {"notes": ["Spin–orbit coupling, which is left out, takes much of r²SCAN+U's gap, so the real masses may be far from these, and even several times lighter.", "Electrons: 3.80 mₑ in the ab plane and 59 along c, with a harmonic mean of 5.52. Their density-of-states mass, with all bands and valleys, is 12.1 mₑ. At the edge's own wavevector, the next band of its spin lies 0.02 eV higher. Among the states within 0.1 eV of the edge, that vertical distance falls to zero.", "HSE06 puts a band edge in another valley, so the masses may differ from these.", "The gap of these bands, 0.12 eV, is well under HSE06's, 0.70, but HSE06 can overstate the gaps of such compounds, so either may be the nearer.", "The real crystal may be a metal, without these band edges.", "The magnetic cell is twice as large as the crystal's primitive cell. That folds the bands, so the next band can be the same one, brought from another wavevector.", "The remaining notes are on the crystal's structure and ground state.", "The crystal has moments on Pt, which has no U, and in our tests on such compounds so narrow a gap in r²SCAN+U was typically a seventh of HSE06's."], "on_the_method": {"known_error": "We have no test on magnets or on bands as narrow as its electrons', whose masses depend strongly on the functional and the U, and whose real carriers often hop as small polarons."}}, "run_times": {"this_property": ["r²SCAN+U single point with band energies, 8 runs (36 atoms, 243 k-points, spin-polarised): from 35 s (bands at 2 k-points) to 4.6 min (bands at 160 k-points) on 16 vCPUs (AMD EPYC), summing to 25 min.", "BoltzTraP2, band interpolation and Boltzmann transport (36 atoms, 20 bands, 322 irreducible k-points): 5 s on 4 vCPUs (AMD EPYC).", "Together these used 6.6 vCPU-hours."]}}